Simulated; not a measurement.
{"formula": "TaRh3", "space_group": "Pm-3m", "property": "relaxed structure and ground state", "method": {"name": "RPBE", "program": "dft", "in_general": "The crystal is relaxed with density functional theory in a plane-wave PAW code, using RPBE, a GGA functional, with spin. DFT starts from a learned potential's guess (PET-MAD or PET-OMat) where that lies near the starting structure, and from the starting structure too where the guess goes far. A few collinear magnetic orders are tried wherever a moment survives, and the relaxation keeps the starting symmetry unless such an order lowers it. All this is at 0 K, for perfectly ordered crystals, without zero-point energy, spin–orbit coupling, a Hubbard U or long-range dispersion forces."}, "values": {"volume_Å3_per_atom": 14.98, "density_g_per_cm3": 13.57, "formation_energy_eV_per_atom": -0.602, "band_gap_eV": 0.0, "magnetic_order": "none"}, "structure": {"cell": {"a": 3.913}, "sites": [["Ta", "1a", 0, 0, 0], ["Rh", "3c", 0, 0.5, 0.5]], "relaxed_in": "RPBE", "starting_structure": "a measured one from the Crystallography Open Database", "before_relaxation": {"space_group": "Pm-3m", "cell": {"a": 3.86}, "sites": [["Ta", "1a", 0, 0, 0], ["Rh", "3c", 0, 0.5, 0.5]]}}, "measured": ["Measured at an unlisted temperature: a = 3.860 Å (Transactions of the American Institute of Mining, Metallurgical and Petroleum Engineers 215, 976, 1959; COD 1537859). The relaxed volume is 4.2% larger."], "notes_on_the_results": {"notes": ["Relaxed TaRh₃: space group Pm-3m, 4 atoms in the primitive cell, 14.98 Å³ per atom, 13.57 g/cm³", "Neighbours: Ta has 12 Rh at 2.77 Å [cuboctahedron]. Rh has 4 Ta at 2.77 Å and 8 Rh at 2.77 Å [cuboctahedron]. The shortest Ta–Ta distance is 3.91 Å.", "Formation energy: −0.602 eV per atom, from bcc Ta (space group Im-3m) and fcc Rh (space group Fm-3m).", "Magnetism: no moments. No lower state came from starting with parallel spins.", "Band gap (RPBE): none, so it is a metal. The density of states at the Fermi level, averaged over about 0.1 eV, is 0.54 per eV per atom."]}, "run_times": {"this_calculation": ["RPBE single point, 4 runs (4 atoms): from 3 s (9×9×9 k-mesh, light settings) to 5 s (9×9×9 k-mesh, spin-polarised, light settings) on 4 vCPUs (AMD EPYC), summing to 16 s.", "RPBE relaxation, 2 runs (4 atoms): 7 s (686 k-points, 5 steps) and 9 s (3,456 k-points, 4 steps) on 4 vCPUs (Intel Xeon).", "RPBE single point with band energies (4 atoms, 686 k-points, bands at 140 k-points): 7 s on 4 vCPUs (AMD EPYC).", "Together these used 2.6 vCPU-minutes."]}}